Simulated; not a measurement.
{"formula": "Tl5US5", "space_group": "C2/m", "property": "magnetic ordering temperature, exchange couplings and magnons", "method": {"name": "r²SCAN+rVV10 fit to collinear orders' energies, with a classical Monte Carlo", "program": "The DFT code and UppASD 6.0.2", "known_error": "Our tests had too few crystals with such spins to give its error."}, "notes": ["The couplings are from the energies of collinear orders, with the relaxed crystal held. 10 runs were made, in cells of up to 22 atoms. The k-meshes have 18 to 25 points.", "The Curie–Weiss temperature is much rougher than an ordering temperature, and can have the wrong sign where couplings compete.", "With the same couplings, quantum spins S would have mean-field and Curie–Weiss temperatures (S + 1)/S times as large as these classical ones.", "The remaining notes are on the crystal's structure and ground state.", "A partly filled 5f shell has several states in r²SCAN, and a calculation can end in one that is up to 0.1 eV per atom above the lowest, with another gap and another ranking of the magnetic orders.", "The ground state's moments on uranium are the spins alone, without the orbital moments that spin–orbit coupling brings. The real moments on uranium, and their order, may be quite different, or they may vanish.", "r²SCAN puts the filled 5f levels of uranium too high and the empty ones too low, so the real gap may be much wider than r²SCAN's.", "With spin–orbit coupling a gap in r²SCAN+rVV10 is usually too narrow, so it needn't be nearer the real one than the gap without.", "r²SCAN+rVV10 can choose the wrong magnetic order, or give one to a crystal that really has none."], "caution": "Some of these results are doubtful; see the notes after them.", "structure": {"cell": {"a": 13.649, "b": 5.704, "c": 8.885, "beta": 114.55}, "sites": [["Tl", "2a", 0, 0, 0], ["Tl", "4i", 0.2932, 0, 0.1955], ["Tl", "4i", 0.3581, 0, 0.7095], ["U", "2c", 0, 0, 0.5], ["S", "2d", 0, 0.5, 0.5], ["S", "4i", 0.1353, 0, 0.8013], ["S", "4i", 0.1579, 0, 0.4095]], "relaxed_in": "r²SCAN+rVV10", "starting_structure": "a calculated one from the Alexandria database"}, "values": {"neel_temperature_K": null}, "ground_state": {"method": "r²SCAN+rVV10", "program": "dft", "energy_above_hull_meV_per_atom": 52, "magnetic_order": "antiferromagnetic"}, "notes_on_the_results": {"notes": ["Because of the f moments of U, none of the figures below is given as a value.", "They are fitted to E = −Σ J e·e over pairs of unit vectors, so a positive J favours parallel spins. There are 4 couplings, out to 9.1 Å, which take in those of longer bonds. Of the couplings, 1 is too small to tell from none, and taken as none. The fit misses the energies by 0.11 meV per spin, where those energies span 4.5 meV per spin. So large a misfit could hide weak couplings that matter, so the results are rough. The spins are U 1.0 μB, by the orders' net moments. Spin–orbit coupling is left out, and the functional describes the f moments of U badly, so what follows may be far from the truth.", "The chief couplings in meV, each with the first atom's number of such neighbours and how their spins lie: U–U −0.78 (2 at 5.70 Å, opposed), −0.07 (4 at 7.40 Å, half opposed), −1.38 (2 at 8.89 Å, opposed).", "All of one atom's couplings add up to: U +4.33 meV. In such a sum each counts as positive where it favours this order. In the model, parallel spins lie 4.5 meV per spin above this order, with the structure held.", "In the model this order is stable against every small turn, so no spiral, canting or other order lies lower.", "In a classical Monte Carlo (UppASD) it orders at 4.6 K, against 17 K in mean field. In one direction the order has next to no stiffness, so the Monte Carlo's figure depends much on the shape of the sample that was simulated, and isn't given as a value. The Curie–Weiss temperature is −18 K for these classical spins.", "Magnons, by UppASD's linear spin-wave theory without anisotropy: their band is 8.9 meV wide, and long waves travel at 9.4 km/s in the fastest direction. The long waves' speed in the slowest direction couldn't be settled. But the long waves depend too much on distant couplings for that to be given as a value."]}, "run_times": {"this_property": ["r²SCAN+rVV10 single point, 10 runs (22 atoms, spin-polarised): from 11 s to 31 s (both of those: 18 k-points) on 16 vCPUs (Intel Xeon), summing to 2.9 min.", "UppASD, classical Heisenberg Monte Carlo temperature scan with the model's ground state and spin waves (2 spins and 8 couplings per cell, supercells of some thousands of spins): 35 s on 16 vCPUs (AMD EPYC).", "Together these used 56 vCPU-minutes."]}}